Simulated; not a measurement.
{"formula": "Cs3TmAc2Se6", "space_group": "C2/m", "property": "refractive index and optical absorption", "method": {"name": "r²SCAN+rVV10 by independent particles, moved to HSE06's gap, without excitons, local fields, phonons or spin–orbit coupling", "program": "our DFT code", "known_error": "We have no test with 4f electrons held in the core, and in our tests on 54 other crystals with direct gaps over 1.2 eV, it missed the refractive index measured below the gap by 3% on average."}, "notes": ["The 4f electrons of Tm are held in the core, so every transition from or to them is missing, and the real crystal can absorb light below these onsets.", "The onsets share the error of HSE06's gap. In our tests on six semiconductors with 4f electrons in the core, HSE06's gap was narrower than the measured one, mostly an edge of absorption, by 0.35 eV on average and by up to 0.6.", "Coordinates of k are in the reciprocal axes of the conventional cell.", "The remaining notes are on the crystal's structure and ground state.", "Tm is calculated as trivalent, with its 4f electrons held in the core, so their moment and levels are left out. Its PAW file is pslibrary's, regenerated with an added f projector that was set by agreement with VASP.", "Tm's empty 4f level may really lie below the conduction band, and narrow the gap.", "The gap in r²SCAN+rVV10 is usually too narrow, unless a real 4f level lies inside it.", "With spin–orbit coupling a gap in r²SCAN+rVV10 is usually too narrow, so it needn't be nearer the real one than the gap without.", "The ground state's values with spin–orbit coupling are our DFT code's without it, plus the changes that VASP finds in r²SCAN, since our DFT code can't add it with our PAW files that hold 4f electrons in the core."], "caution": "Some of these results are doubtful; see the notes after them.", "values": {"refractive_index_at_long_wavelengths": 2.2, "electronic_permittivity": 4.82, "refractive_index_at_589_nm": 2.32, "refractive_index_at_589_nm_by_polarisation": {"perpendicular to the ab plane": 2.26, "along b": 2.35, "along a": 2.35}, "birefringence_at_long_wavelengths": 0.069, "birefringence_at_589_nm": 0.093, "abbe_number": 12, "onset_of_direct_absorption_at_1_per_μm_eV": 3.29, "onset_above_band_gap_eV": 0.29, "onset_of_direct_absorption_at_10_per_μm_eV": 3.5, "direct_absorption_at_589_nm_per_μm": 0, "efficiency_of_an_ideal_solar_cell_0.5_μm_thick_by_direct_absorption_percent": 2.1}, "structure": {"cell": {"a": 7.707, "b": 13.343, "c": 8.725, "beta": 107.15}, "sites": [["Cs", "2a", 0, 0, 0], ["Cs", "4g", 0, 0.329, 0], ["Tm", "2d", 0, 0.5, 0.5], ["Ac", "4h", 0, 0.1663, 0.5], ["Se", "4i", 0.2549, 0, 0.6947], ["Se", "8j", 0.2193, 0.3448, 0.6925]], "relaxed_in": "r²SCAN+rVV10", "starting_structure": "a calculated one from the Alexandria database"}, "ground_state": {"method": "r²SCAN+rVV10", "program": "our DFT code", "energy_above_hull_meV_per_atom": 19, "magnetic_order_without_4f_moments": "none"}, "notes_on_the_results": {"notes": ["Every transition is moved up by 0.52 eV, which makes the least direct gap 3.22 eV, as in HSE06. The band gap in HSE06 is 3.00 eV, and without phonons nothing is absorbed between the two.", "The transition across r²SCAN+rVV10's least direct gap, at a point near k = (0.52, 0.36, −0.47), is weak: its Kane energy 2|p|²/m is 0.03 eV, as a mean over polarisations. The first transition at that point whose mean Kane energy is 1 eV or more lies 0.10 eV higher.", "The polarisations' onsets lie close together: their spread, from where one reaches 1 per μm to where all do, is 0.04 eV.", "Up to 10 eV, the mean ε₂, smoothed by 0.1 eV, has peaks of 4.4 at 4.7 eV and 7.7 at 7.2 eV.", "Sunlight (AM1.5G) offers 1.9 mA/cm² above the band gap of 3.00 eV, of which a film 500 nm thick on a mirror, with no reflection at its front, absorbs 0.9 by direct transitions. With only the radiative loss of a perfect absorber with that gap, a film's efficiency would be 2.1%.", "Spin–orbit coupling, which is left out, narrows the least direct gap by an estimated 0.13 eV, and may move the onsets by as much.", "The remaining notes are on the crystal's structure and ground state.", "The ground state's band edges weren't searched for again with spin–orbit coupling, so its gap with that may be too wide."]}, "run_times": {"this_property": ["Our DFT code, HSE06 single point with band energies (12 atoms, 3×3×3 k-mesh, bands at 7 k-points): 6.2 min on 32 vCPUs (Intel Xeon).", "Our DFT code, r²SCAN+rVV10 single point with independent-particle optics, 2 runs (12 atoms, 45 k-points): 80 s (1 k-point for the optics, 59 empty bands) and 28 min (102 empty bands, k·p interpolation between the k-points) on 4 vCPUs (Intel Xeon).", "Together these used 5.2 vCPU-hours."]}}